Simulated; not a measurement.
{"formula": "SrNiRh", "space_group": "Imma", "property": "orbital make-up of the electronic states", "method": {"name": "r²SCAN, with Löwdin's projections of the states", "program": "our DFT code", "known_error": "In our tests on 61 crystals, our DFT code and VASP agreed within 0.05 eV on a centre and 1 point on a share nine times in ten, but another choice of orbitals often changes a share by 10 to 60% of itself, and typically moves a centre by 0.1 eV, or by 0.3 for an early metal's d and 0.7 for a metal's p."}, "notes": ["Our DFT code projects the states on free atoms' orbitals, made orthogonal by Löwdin's method, and our own script averages over energy, so counts and shares are approximate.", "A shell's centre is the mean energy of the middle 80% of its filled states, over all its element's atoms, and its marks are the means around their 10% and 90% points. Its count includes its share of the bonds, so a formally empty shell has one too.", "Energies are from the Fermi level, and states are counted down to −12 eV. A shell may have gaps between its marks, so its centre is a mean and needn't be a level. Weight in a distant band can pull a mark far out, and the centre too.", "Densities of states are of both spins, and are converged to about 5%, except beside narrow peaks and in dips. Those at the Fermi level are averaged over about 0.1 eV, so beside a steep edge they take in its tail.", "The rest of the states lies in shells that aren't named, such as most elements' outer s, or in no orbital, as between the atoms. Most metals' empty p shells aren't projected on, so their neighbours' counts and shares take in part of that weight.", "The empty d shell of Sr is projected on for the shares, and not for the counts.", "The d shell of Sr is wide enough to take in part of the neighbours' states, so its weight at the Fermi level can be too high."], "caution": "The crystal's structure or ground state is in some doubt; see the notes after the results.", "values": {"filled_shells": {"Ni 3d": {"electrons_per_atom": 8.9, "centre_eV": -1.53, "lower_mark_eV": -2.8, "upper_mark_eV": -0.6}, "Rh 4d": {"electrons_per_atom": 8.7, "centre_eV": -1.98, "lower_mark_eV": -3.4, "upper_mark_eV": -0.6}}, "states_at_the_fermi_level_per_eV_per_atom": 0.62, "mean_states_per_eV_per_atom_in_ranges_from_the_fermi_level": {"−1.5 to 0 eV": 1.87, "−0.3 to 0 eV": 0.75, "0 to 0.3 eV": 0.6, "0 to 1.5 eV": 0.47}, "shares_at_the_fermi_level_percent": {"Ni 3d": 46, "Rh 4d": 38, "Sr 4d": 8, "the rest": 8}, "states_at_the_fermi_level_per_eV_per_atom_of_its_element": {"Sr 4d": 0.15, "Ni 3d": 0.85, "Rh 4d": 0.71}}, "structure": {"cell": {"a": 5.223, "b": 5.474, "c": 7.465}, "sites": [["Sr", "4e", 0, 0.25, 0.6244], ["Ni", "4c", 0.25, 0.25, 0.25], ["Rh", "4a", 0, 0, 0]], "relaxed_in": "r²SCAN", "starting_structure": "a calculated one from the Alexandria database"}, "ground_state": {"method": "r²SCAN", "program": "our DFT code", "energy_above_hull_meV_per_atom": 36, "magnetic_order": "antiferromagnetic", "kind_of_order_is_decided_in_this_method": false}, "notes_on_the_results": {"notes": ["Within 1.5 eV of the Fermi level the density of states, per eV and atom and averaged over about 0.1 eV, is highest (3.16) at −0.75 eV. It stays above half of that from −2.98 to −0.53 eV, which reaches beyond those 1.5 eV. Within 1.5 eV of the Fermi level it is lowest (0.22) at +1.25 eV.", "The remaining notes are on the crystal's structure and ground state.", "The magnetic order is undecided, since the lowest states are too close to rank with confidence. DFT often gives a metal weak moments that the real one lacks, so this one's may not be real."]}, "run_times": {"this_property": ["Our DFT code, r²SCAN single point with density of states, 2 runs (12 atoms, 245 k-points, 1,404-point k-mesh for the density of states, spin-polarised): 49 to 53 s each on 16 vCPUs (AMD EPYC).", "Of these, the runs added for the analysis of the shells (methods run: r²SCAN) used 13 vCPU-minutes.", "Of these, the runs added for the analysis of the Fermi level (methods run: r²SCAN) used 14 vCPU-minutes.", "A calculation may also rest on runs that weren't added for it."]}}